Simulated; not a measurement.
{"formula": "Ni3V2O8", "space_group": "Cmce", "property": "core-level binding energy in X-ray photoemission", "of": {"line": "O 1s"}, "method": {"name": "HSE06 without the valence electrons' spin–orbit coupling, with a core electron taken out of one atom in a supercell of 104 atoms, and the valence electrons relaxed (ΔSCF)", "program": "dft", "known_error": "In our tests without moments, this calculation in HSE06 missed 25 measured lines of B to Ti by 0.45 eV on average, mostly on the low side."}, "notes": ["Counted from the valence band's top, an energy tells as much of that top as of the atom's charge, and a spectrum that is counted from the Fermi level would lie higher.", "The sites of O are numbered as the structure lists them, and a value without a site is the mean over its atoms.", "The energies are the calculation's own, with no measured line to set their scale. In the supercell, the DFT code's search for a lower state of the electrons was off. Satellites, vibrations and surfaces are left out.", "The remaining notes are on the crystal's structure and ground state.", "In our tests on oxides of divalent Mn or Ni, the gap in r²SCAN with a U was mostly too narrow, by up to 1.8 eV.", "r²SCAN+U can choose the wrong magnetic order, or give one to a crystal that really has none."], "caution": "The crystal's structure or ground state is in some doubt; see the notes after the results.", "values": {"binding_energy_from_the_valence_band_top_eV": 527.1, "binding_energy_from_the_valence_band_top_by_site_eV": {"O1": 527.25, "O2": 527.05, "O3": 527.04}, "counted_from": "the valence band's top"}, "structure": {"cell": {"a": 5.92, "b": 11.402, "c": 8.238}, "sites": [["Ni", "4a", 0, 0, 0], ["Ni", "8e", 0.25, 0.1304, 0.25], ["V", "8f", 0, 0.124, 0.6188], ["O", "8f", 0, -0.0004, 0.2459], ["O", "8f", 0, 0.2489, 0.2298], ["O", "16g", 0.2338, 0.1187, 0.4992]], "relaxed_in": "r²SCAN+U (U = 2.4 eV on Ni and 1 eV on V)", "starting_structure": "a measured one from the Crystallography Open Database"}, "ground_state": {"method": "r²SCAN+U", "program": "dft", "energy_above_hull_meV_per_atom": 0, "magnetic_order": "ferrimagnetic", "kind_of_order_is_decided_in_this_method": false}, "notes_on_the_results": {"notes": ["The same calculation in plain r²SCAN gives a mean of 528.79 eV. Part of that difference is the core's own, and alike in all of the element's crystals.", "The spins were started in the crystal's ferrimagnetic order, but without its U.", "The hole leaves the supercell charged. The DFT code adds 0.38 eV for its periodic images, with the electrons' permittivity of 5.1 to 5.2 that it gives in PBEsol+U.", "The remaining notes are on the crystal's structure and ground state.", "The magnetic order is undecided, since the lowest states are too close to rank with confidence.", "The gap depends on the order: in r²SCAN+U and on the same k-points, another state, with opposed spins and no net moment, has a gap that is 0.07 eV wider."]}, "run_times": {"this_property": ["HSE06 single point (26 atoms, 18 k-points, spin-polarised): 46 s on 16 vCPUs (AMD EPYC).", "PBEsol+U DFPT permittivity and Born charges with their ground state (26 atoms, 72 k-points, 288-point k-mesh for the field's response in a reduced basis, spin-polarised): 6.8 min on 32 vCPUs (AMD EPYC).", "pydefect, image-charge correction: 2 s on 4 vCPUs (AMD EPYC).", "HSE06 ΔSCF core-level binding energy from a ground state and a core-hole run, 3 runs (104 atoms, 4 k-points, spin-polarised): 59 to 82 min each on 32 vCPUs (Intel Xeon), summing to 3.4 h.", "r²SCAN+U single point (26 atoms, 16 k-points, spin-polarised): 32 s on 4 vCPUs (AMD EPYC).", "r²SCAN single point (26 atoms, 16 k-points, spin-polarised): 33 s on 4 vCPUs (AMD EPYC).", "r²SCAN ΔSCF core-level binding energy from a ground state and a core-hole run, 3 runs (104 atoms, 4 k-points, spin-polarised): 3.8 to 4.4 min each on 16 vCPUs (AMD EPYC), summing to 12 min.", "Together these used 114 vCPU-hours."]}}